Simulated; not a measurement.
{"step": "Al(CH3CH(CH2)CH3)2F* → Al(CH3CH(CH2)CH3)2* + F*", "abbreviations": {"CH3CH(CH2)CH3": "isobutyl, C4H9"}, "face": "NiAl(100)", "about": "Part of a network of reactions for the thermal atomic layer deposition of NiAl on itself. The slab was cut from the crystal at rev-vdW-DF2's lattice (a = 2.881 Å), and is 8.6 Å thick, with its lowest 57% of atoms held and Al outermost. In rev-vdW-DF2 its surface energy is 26% above that of the lowest face that was tried, (110), at chemical potentials midway between those of the film's equilibria with its two neighbouring solids. In rev-vdW-DF2's tests of this slab with Cl, CO and an adatom, a finer k-mesh than the energies' moved an energy of adsorption by up to 0.02 eV (1.4%), a wider cell (where the site was the same) by 0.007 eV (0.4%), and more held layers by 0.03 eV (1.9%), where the percentages are of those energies' mean size.", "method": "Plane-wave PAW DFT in our DFT code. rev-vdW-DF2 made the structures and vibrations, from starts that learned potentials proposed, and r²SCAN+rVV10, optB88-vdW and RPBE are single points on those structures. optB88-vdW is close kin to rev-vdW-DF2, so their agreement shows little, and RPBE has no dispersion, so it binds large fragments too weakly. A star marks what is adsorbed. Each fragment is alone in its cell on a clean face, where a film that grows is crowded and rough. Energies are electronic, with no zero-point energy unless they say so. The slab is Al72Ni54, with its lowest 72 atoms held, in a cell of 1.49 nm² by 27.5 Å, with a dipole correction. Its k-mesh is 2×2 shifted for structures and 3×3 shifted for energies, which are extrapolated from a Gaussian smearing of 0.2 eV. Each energy had a search for lower electronic states. rev-vdW-DF2's also tested for a magnet, and the other methods have spin only where it found one. Wavenumbers are with the slab held still, so by the reduced mass the stretch of a bond to one of its atoms is too low, by up to about half where that atom is much the lighter. Reactants and products are each at their lowest found, and apart, from runs that aren't among those timed here. Free molecules and solids were relaxed in rev-vdW-DF2 too, in cells and meshes of their own, and each method has one cutoff for them and the slab. Atoms count as bonded within 1.22 times the sum of their covalent radii plus 0.1 Å, and hollows of different stacking aren't told apart.", "search": "The learned potential PET-MAD began 18 scans and 40 guesses with the bonds half made, and refined the lowest, which it also tried at 24 other places. Another learned potential climbed from 32 copies of the lowest tops. DFT tried 5 of the lowest paths, and a lower one may exist. Moves between sites and conformers are taken to be faster than the step. One calculator jumped between all these structures, which is the likely cause of any warning on its trajectory's energy.", "known_errors": ["Against 15 barriers of small molecules on Ru, Rh, Ir and NiAl, derived from measurements (three are those of functionals that match molecular beams, one of them RPBE), the mean absolute error was 0.41 eV (46% of the mean size) in rev-vdW-DF2, 0.50 (55%) in r²SCAN+rVV10, 0.35 (39%) in optB88-vdW and 0.16 (18%) in RPBE. On average rev-vdW-DF2 put the 7 from the gas 0.56 eV (77%) too low, the 5 splittings on the surface 0.29 eV (31%) too low and the 3 recombinations 0.28 eV (22%) too high. In rev-vdW-DF2, 29 differences between them of over 0.2 eV (0.87 on average) were 58% off, and 86% had the right sign. So rev-vdW-DF2 missed our pass mark (0.2 eV and 25%, with differences under 50% off and 85% right in sign). RPBE met it. Trends between faces are barely tested. No measured case had a halogen, a precursor or a large ligand, or was on Mo or a silicide.", "In all 26 whole reactions that were checked against tabulated enthalpies (of metal halides, carbonyls and RuO₄), all four methods put the way from the gaseous precursor to the film too far uphill, by a mean 1.6 to 1.9 eV a molecule (47% to 57% of the mean size). Their spread doesn't show this error, and how it's shared among the steps is unknown.", "A random 162 steps were searched again on PET-MAD alone, about three times as hard and from another seed. In rev-vdW-DF2 its top was over 0.1 eV lower (about 14% of a typical barrier) in 24, and that much higher in 11. Only 10 of the lower ones were converged saddles that lead to the products, and those were at most 0.5 eV lower.", "As a test of the program alone, VASP made r²SCAN+rVV10 single points on the same structures for 1099 steps of smaller fragments without spin. Its barriers differed from our DFT code's by a mean 0.004 eV (0.6% of their mean size), and by at most 0.03."], "outcome": "The top is a saddle that was converged on DFT's forces, with a negative curvature along its mode. DFT relaxations from its two sides gave the structures before and after it. Those could stop at 0.05 eV/Å, so either may be a shelf and no true minimum.", "top_above_the_reactants_eV": {"rev-vdW-DF2": 0.5, "r²SCAN+rVV10": 0.6, "optB88-vdW": 0.49, "RPBE": 0.4, "range": "0.20 eV, 40% of their mean size (0.11 eV without RPBE)"}, "top_above_the_free_molecule_eV": {"rev-vdW-DF2": -1.91, "r²SCAN+rVV10": -2.05, "optB88-vdW": -2.07, "RPBE": -0.55, "range": "1.52 eV, 92% of their mean size (0.16 eV without RPBE)", "signs": "agree"}, "reaction_energy_eV": {"rev-vdW-DF2": 0.03, "r²SCAN+rVV10": 0.06, "optB88-vdW": 0.1, "RPBE": -0.15, "range": "0.25 eV, of values near zero (0.07 eV without RPBE)", "signs": "differ, but only by RPBE's"}, "rates": {"about": "By transition-state theory, at kT/h over the highest in free energy of the top and the two sides, with no tunnelling, diffusion or count of equivalent paths. Where two fragments meet, a constant is per site, and is to be multiplied by both coverages. The adsorbate's atoms vibrate harmonically on a rigid slab, with imaginary modes and those under 50 cm⁻¹ raised to that, which understates the entropy of what is loosely bound.", "°C": [200, 300, 400], "forward": {"rev-vdW-DF2_zero_point_change_to_the_top_eV": -0.02, "rev-vdW-DF2_prefactor_over_the_top_at_300_°C_per_s": "6.2e+12", "log10_rate_constant_per_s": {"rev-vdW-DF2": [7.7, 8.6, 9.2], "r²SCAN+rVV10": [6.5, 7.6, 8.4], "optB88-vdW": [7.7, 8.6, 9.3], "RPBE": [8.7, 9.4, 9.9], "range": [2.2, 1.8, 1.5], "range_without_RPBE": [1.2, 1.0, 0.9]}}, "backward": {"rev-vdW-DF2_zero_point_change_to_the_top_eV": -0.05, "rev-vdW-DF2_prefactor_over_the_top_at_300_°C_per_s": "1.7e+12", "log10_rate_constant_per_s": {"rev-vdW-DF2": [7.8, 8.6, 9.1], "r²SCAN+rVV10": [6.9, 7.8, 8.5], "optB88-vdW": [8.5, 9.1, 9.6], "RPBE": [6.8, 7.8, 8.4], "range": [1.7, 1.3, 1.2], "range_without_RPBE": [1.6, 1.3, 1.1]}}, "from_the_gas": {"about": "Of an ideal gas that is trapped at every collision, and then either leaves or takes this step, on 15 sites a nm².", "collisions_per_site_and_s_at_10_Pa": [6400.0, 5800.0, 5300.0], "log10_chance_per_collision": {"rev-vdW-DF2": [0.0, 0.0, 0.0], "r²SCAN+rVV10": [0.0, 0.0, 0.0], "optB88-vdW": [0.0, 0.0, 0.0], "RPBE": [-0.3, -1.0, -1.6], "range": [0.3, 1.0, 1.6], "range_without_RPBE": [0.0, 0.0, 0.0]}}}, "in_rev-vdW-DF2": {"apart": {"Al(CH3CH(CH2)CH3)2F*": "Al to 2 Al; F to 1 Al", "Al(CH3CH(CH2)CH3)2*": "Al to 4 Al; C to 1 Al", "F*": "F to 1 Al"}, "along_the_path": {"before": {"eV_against_the_top_on_the_structures_mesh": -0.45, "parting_Al1–F28_Å": 1.92, "bonded": "Al to 2 Al; F to 1 Al"}, "top": {"eV_against_the_top_on_the_structures_mesh": 0.0, "parting_Al1–F28_Å": 3.42, "bonded": "Al to 1 Al; F to 1 Al"}, "after": {"eV_against_the_top_on_the_structures_mesh": -0.12, "parting_Al1–F28_Å": 4.24, "bonded": "Al to 2 Al; F to 1 Al"}}, "at_the_top": {"bonds_to_the_slab_Å": {"Al1–Al(s)": [2.58], "F28–Al(s)": [1.71]}, "own_bonds_Å": {"Al1–C2": 2.0, "C2–C5": 1.53, "C5–H6": 1.14, "C5–C7": 1.52, "C5–C11": 1.53, "Al1–C15": 1.99, "C15–C18": 1.53, "C18–H19": 1.14, "C18–C20": 1.52, "C18–C24": 1.53}, "bader_charge_e": "not given, as its basins were doubtful", "work_function_eV": {"clean": 4.24, "with_it": 4.02}, "largest_move_of_a_slab_atom_Å": 0.16, "wavenumbers_cm-1": "25i 40 46 49 66 75 86 95 102 108 116 131 165 185 214 237 238 262 268 321 344 371 380 426 436 535 549 608 615 639 798 808 874 876 935 936 938 941 980 996 1036 1040 1116 1118 1149 1149 1157 1163 1220 1228 1251 1255 1341 1343 1358 1361 1382 1385 1420 1424 1427 1428 1439 1443 1443 1449 2438 2449 2879 2891 2907 2908 2914 2915 2932 2935 2968 2974 2976 2979 2983 2985 2991 2993", "structure_Å": "Al1 0.00 0.00 2.60; C2 1.43 -0.98 3.60; H3 1.15 -1.01 4.67; H4 2.34 -0.35 3.56; C5 1.76 -2.40 3.14; H6 1.85 -2.35 2.00; C7 0.65 -3.39 3.44; H8 -0.32 -3.06 3.02; H9 0.88 -4.39 3.03; H10 0.52 -3.49 4.53; C11 3.12 -2.90 3.62; H12 3.93 -2.22 3.32; H13 3.35 -3.90 3.21; H14 3.12 -2.98 4.72; C15 -1.45 0.81 3.71; H16 -1.07 1.02 4.72; H17 -2.13 -0.07 3.82; C18 -2.24 2.01 3.20; H19 -2.33 1.91 2.07; C20 -1.50 3.32 3.45; H21 -2.04 4.18 3.01; H22 -0.48 3.30 3.02; H23 -1.41 3.49 4.53; C24 -3.68 2.07 3.72; H25 -4.22 2.93 3.30; H26 -4.23 1.15 3.46; H27 -3.68 2.16 4.82; F28 -2.39 -2.33 1.86; Al(s) -0.32 -0.28 0.06; Al(s) -2.39 -2.34 0.15"}}, "notes": ["Whatever has over nine atoms other than H is in a wider cell than the rest. Each energy is taken against its own cell's clean slab.", "No barrier was sought between the gas and its adsorbed state."], "run_times": ["a search for a fragment's poses with the learned potential PET-MAD (154 atoms): 1,733 s on 16 vCPUs (Intel Xeon).", "a search for a step's saddles with the learned potential PET-MAD (154 atoms): 3,395 s on 16 vCPUs (AMD EPYC).", "rev-vdW-DF2 search for a saddle and its ends in our DFT code, with the learned potential PET-MAD choosing the steps, 2 runs (154 atoms): 885 to 2,104 s each on 16 vCPUs (AMD EPYC, Intel Xeon).", "rev-vdW-DF2 relaxation of a slab in our DFT code (126 atoms): 69 s on 16 vCPUs (Intel Xeon).", "rev-vdW-DF2 single point on a slab in our DFT code, with a search for lower electronic states, 2 runs (126 atoms): 41 to 721 s each on 16 vCPUs (AMD EPYC).", "r²SCAN+rVV10 single point on a slab in our DFT code, with a search for lower electronic states, 2 runs (126 to 154 atoms): 311 to 993 s each on 16 vCPUs (Intel Xeon).", "optB88-vdW single point on a slab in our DFT code, with a search for lower electronic states, 2 runs (126 to 154 atoms): 143 to 259 s each on 16 vCPUs (Intel Xeon).", "RPBE single point on a slab in our DFT code, with a search for lower electronic states, 2 runs (126 to 154 atoms): 138 to 196 s each on 16 vCPUs (Intel Xeon).", "searches for saddles and their ends with a learned potential, and not DFT (154 atoms): 25 s on one shared H100.", "a run of our DFT code that needed more memory (154 atoms): 842 s on 16 vCPUs (AMD EPYC).", "rev-vdW-DF2 single point on a slab in our DFT code, with a search for lower electronic states (154 atoms): 389 s on 32 vCPUs (Intel Xeon).", "rev-vdW-DF2 force constants of an adsorbate by finite differences in our DFT code, 5 runs (154 atoms): 867 to 2,004 s each on 16 vCPUs (AMD EPYC, Intel Xeon)."]}